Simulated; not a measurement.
{"formula": "V2Ni3Pd", "space_group": "Pmm2", "property": "electric field gradients and quadrupole couplings", "method": {"name": "r²SCAN", "program": "our DFT code", "known_error": "In our tests on 74 crystals, none a known magnet or with a U, 83 quadrupole couplings lay typically 10% from the measured ones, but small ones can be far off, and in four salts with nearly degenerate d orbitals Fe's Mössbauer splittings were mostly 1.6 to 3 times too large."}, "notes": ["The gradients are for atoms at rest. Vzz is the tensor's principal value of largest size. A coupling is the size of eQVzz/h, for the isotope's tabulated quadrupole moment Q (Stone, IAEA, INDC(NDS)-0833, 2021). A site's number counts its element's sites in the structure's order.", "The gradient at Pd is what is left of large parts that cancel. In our repeats of gradients over 0.3 × 10²¹ V/m² that passed our other checks, our DFT code's and VASP's sizes differed by over a quarter at 3 of 36 sites of Pd and 12 of 55 of Pt.", "The gradients are those of the magnetic state, whose order, uneven filling of the orbitals or slight distortion can give a site a gradient or an asymmetry that the structure's symmetry forbids. Where it makes a site's atoms differ, the largest is given. An NQR line leaves out the hyperfine field of that order, which would split it."], "caution": "Some of these results are doubtful; see the notes after them.", "structure": {"cell": {"a": 2.612, "b": 3.505, "c": 7.817}, "sites": [["V", "1a", 0, 0, 0], ["V", "1d", 0.5, 0.5, 0.4737], ["Ni", "1a", 0, 0, 0.3116], ["Ni", "1a", 0, 0, 0.6297], ["Ni", "1d", 0.5, 0.5, 0.1573], ["Pd", "1d", 0.5, 0.5, 0.8163]], "relaxed_in": "r²SCAN", "starting_structure": "a calculated one from the Open Quantum Materials Database"}, "values": {"sites": {"V1": {"Vzz_1e21_V_per_m2": 1.05, "asymmetry": 0.73, "Vzz_axis": "along c (towards a neighbouring Ni)", "isotope": "51V", "quadrupole_coupling_size_MHz": 1.32, "highest_NQR_line_MHz": 0.266}, "V2": {"Vzz_1e21_V_per_m2": -0.71, "asymmetry": 0.44, "Vzz_axis": "along b", "isotope": "51V", "quadrupole_coupling_size_MHz": 0.897, "highest_NQR_line_MHz": 0.188}, "Ni1": {"Vzz_1e21_V_per_m2": 1.47, "asymmetry": 0.69, "isotope": "61Ni", "quadrupole_coupling_size_MHz": 5.75, "highest_NQR_line_MHz": 3.09}, "Ni2": {"Vzz_1e21_V_per_m2": 3.38, "asymmetry": 0.88, "isotope": "61Ni", "quadrupole_coupling_size_MHz": 13.3, "highest_NQR_line_MHz": 7.44}, "Ni3": {"Vzz_1e21_V_per_m2": -1.26, "asymmetry": 0.33, "isotope": "61Ni", "quadrupole_coupling_size_MHz": 4.94, "highest_NQR_line_MHz": 2.51}, "Pd": {"Vzz_1e21_V_per_m2": 6.92, "asymmetry": 0.34, "isotope": "105Pd", "quadrupole_coupling_size_MHz": 110, "highest_NQR_line_MHz": 32.4}}}, "ground_state": {"method": "r²SCAN", "program": "our DFT code", "energy_above_hull_meV_per_atom": 37, "magnetic_order": "ferromagnetic", "kind_of_order_is_decided_in_this_method": false}, "notes_on_the_results": {"notes": ["By Löwdin's projections, V1's d orbitals hold 3.94 electrons, and dxy + dx²−y² − (dxz + dyz)/2 − dz² is +0.11, with z along the axis of Vzz; V2's d orbitals hold 3.97 electrons, and dxy + dx²−y² − (dxz + dyz)/2 − dz² is +0.06, with z along the axis of Vzz. These counts move charge from anions to cations, so they compare only between sites with like neighbours, and to about 0.03 electron. A positive imbalance makes Vzz more positive, but uneven p orbitals, which aren't counted, often outweigh it.", "The gradient at Ni1, Ni2 and Ni3 is less sure than the known error says. In our repeats of gradients over 0.3 × 10²¹ V/m² that passed our other checks, our DFT code's and VASP's sizes differed by over a quarter at 17 of 48 sites of Ni and 12 of 44 of Ir, against 4% of all others.", "At Ni1, Ni2, Ni3 and Pd, a coarser mesh of k-points may change the gradient by up to a quarter, or by 0.04 × 10²¹ V/m² where it is small.", "Where the asymmetry is near 1, Vzz's sign and axis say little.", "The remaining notes are on the crystal's structure and ground state.", "The magnetic order is undecided, since the lowest states are too close to rank with confidence. DFT often gives a metal weak moments that the real one lacks, so this one's may not be real."]}, "run_times": {"this_property": ["Our DFT code, r²SCAN single point with electric field gradients, 2 runs (6 atoms, spin-polarised): 3.3 min (2,652 k-points) and 5.7 min (5,474 k-points) on 16 vCPUs (AMD EPYC).", "Our DFT code, r²SCAN single point (6 atoms, 1,200 k-points, spin-polarised): 4.5 min on 4 vCPUs (AMD EPYC).", "Together these used 2.7 vCPU-hours."]}}